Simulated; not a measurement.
{"formula": "K2InVBr6", "space_group": "P-1", "property": "effective masses", "method": {"name": "r²SCAN+U+rVV10 without spin–orbit coupling or phonons, as the bare bands' conductivity masses, averaged over each edge's carriers at 300 K", "program": "The DFT code and BoltzTraP2 26.3.1", "known_error": "We have no test on magnets, whose masses depend strongly on the functional and the U."}, "notes": ["A carrier's mass is the harmonic mean over directions.", "The distance to the next band is the least at one k-point, among the states within 0.1 eV of the edge.", "Spin–orbit coupling on its heavy atoms can change the masses markedly.", "The moments are held in their order, which a real crystal may have lost at 300 K. Another order, even of nearly the same energy, can halve or double a heavy mass.", "Values are capped at 50 mₑ. A heavier mass is only rough, and the interpolation's noise can make it far too light.", "These masses can depend strongly on the U, and with the same U two codes differed by a quarter in one of our tests. Real carriers in such a crystal may hop as small polarons, which are left out.", "The remaining notes are on the crystal's structure and ground state.", "In our tests on five chlorides and bromides, the gap in r²SCAN with a U was up to 1.5 eV too narrow.", "r²SCAN+U+rVV10 can choose the wrong magnetic order, or give one to a crystal that really has none.", "With a U, an order of the d orbitals can distort a crystal far more than it really does."], "caution": "Some of these results are doubtful; see the notes after them.", "values": {"electron_mass_mₑ": 1.7, "electron_masses_by_direction_mₑ": {"along a": 0.57, "at 10° from [111]": "over 50", "at 7° from [01−1]": "over 50"}, "electron_density_of_states_mass_mₑ": 5.3, "effective_density_of_conduction_states_at_300_K_per_cm3": 3.1e+20, "distance_to_the_next_conduction_band_of_its_spin_eV": 1.11, "hole_mass_mₑ": 0.53, "hole_masses_by_direction_mₑ": {"at 9° from a": 0.26, "at 4° from [01−1]": 0.89, "at 13° from [111]": 1.4}, "hole_density_of_states_mass_mₑ": 0.81, "effective_density_of_valence_states_at_300_K_per_cm3": 1.8e+19, "distance_to_the_next_valence_band_of_its_spin_eV": 0.17}, "structure": {"cell": {"a": 7.178, "b": 7.531, "c": 7.838, "alpha": 93.64, "beta": 116.57, "gamma": 116.34}, "sites": [["K", "2i", 0.465, 0.2216, 0.7254], ["In", "1a", 0, 0, 0], ["V", "1g", 0, 0.5, 0.5], ["Br", "2i", 0.0602, 0.7898, 0.3288], ["Br", "2i", 0.1668, 0.3645, 0.339], ["Br", "2i", 0.4347, 0.7505, 0.8118]], "relaxed_in": "r²SCAN+U+rVV10 (U = 1 eV on V)", "starting_structure": "a calculated one from the Alexandria database"}, "ground_state": {"method": "r²SCAN+U+rVV10", "program": "dft", "energy_above_hull_meV_per_atom": 122, "magnetic_order": "antiferromagnetic"}, "notes_on_the_results": {"notes": ["Electrons: 0.57 mₑ along a, 74 at 10° from [111] and 260 at 7° from [01−1], with a harmonic mean of 1.71. Their density-of-states mass, with all bands and valleys, is 5.30 mₑ. At the edge's own wavevector, the next band of its spin lies 1.18 eV higher. Among the states within 0.1 eV of the edge, that vertical distance falls to about 1.11 eV.", "The gap of these bands, 0.30 eV, is well under HSE06's, 1.17, but HSE06 can overstate the gaps of such compounds, so either may be the nearer.", "The real crystal may be a metal, without these band edges.", "The magnetic cell is twice as large as the crystal's primitive cell. That folds the bands, so the next band can be the same one, brought from another wavevector.", "The remaining notes are on the crystal's structure and ground state.", "The crystal's relaxation began in space group R3 with 10 atoms in the primitive cell, and didn't keep that symmetry."]}, "run_times": {"this_property": ["r²SCAN+U+rVV10 single point with band energies, 6 runs (20 atoms, 72 k-points, spin-polarised): from 41 s (bands at 1 k-point) to 3.2 min (bands at 320 k-points) on 16 vCPUs (Intel Xeon), summing to 12 min.", "BoltzTraP2, band interpolation and Boltzmann transport (20 atoms, 6 bands, 575 irreducible k-points): 5 s on 4 vCPUs (AMD EPYC).", "Together these used 3.3 vCPU-hours."]}}